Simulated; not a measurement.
{"formula": "Co2MnSi", "space_group": "Fm-3m", "property": "relaxed structure and ground state", "method": {"name": "rev-vdW-DF2", "program": "VASP 6.6.1", "in_general": "The crystal is relaxed with density functional theory in VASP, a plane-wave PAW code, using rev-vdW-DF2, a nonlocal van der Waals functional, with spin. DFT starts from a learned potential's guess (PET-MAD or PET-OMat) where that lies near the starting structure, and from the starting structure too where the guess goes far. A few collinear magnetic orders are tried wherever a moment survives, and the relaxation keeps the starting symmetry unless such an order lowers it. All this is at 0 K, for perfectly ordered crystals, without zero-point energy, spin–orbit coupling or a Hubbard U. VASP gives the energies, forces and stresses, and our own optimiser moves the atoms and the cell, with the stress corrected for the finite cutoff.", "caveats": ["This functional's exchange is a GGA's, which makes a magnetic insulator's gap far too narrow, or closes it. In our test rev-vdW-DF2 gave NiCl₂ 1.0 eV, where HSE06 gave 4.2."]}, "notes": ["This functional's exchange is a GGA's, which makes a magnetic insulator's gap far too narrow, or closes it. In our test rev-vdW-DF2 gave NiCl₂ 1.0 eV, where HSE06 gave 4.2."], "structure": {"cell": {"a": 5.6}, "sites": [["Co", "8c", 0.25, 0.25, 0.25], ["Mn", "4a", 0, 0, 0], ["Si", "4b", 0.5, 0.5, 0.5]], "relaxed_in": "rev-vdW-DF2", "starting_structure": "a calculated one from the Materials Project", "before_relaxation": {"space_group": "Fm-3m", "cell": {"a": 5.585}, "sites": [["Co", "8c", 0.25, 0.25, 0.25], ["Mn", "4a", 0, 0, 0], ["Si", "4b", 0.5, 0.5, 0.5]]}}, "values": {"volume_Å3_per_atom": 10.98, "density_g_per_cm3": 7.6, "formation_energy_eV_per_atom": -0.422, "band_gap_eV": 0.0, "magnetic_order": "ferromagnetic", "net_spin_moment_μB_per_formula_unit": 5.0, "largest_atomic_spin_moment_μB": 2.88}, "notes_on_the_results": {"notes": ["Relaxed Co₂MnSi: space group Fm-3m, 4 atoms in the primitive cell, 10.98 Å³ per atom, 7.60 g/cm³", "Neighbours: Co has 4 Si at 2.43 Å, 4 Mn at 2.43 Å and 6 Co at 2.80 Å. Mn has 8 Co at 2.43 Å and 6 Si at 2.80 Å. Si has 8 Co at 2.43 Å and 6 Mn at 2.80 Å. The shortest Mn–Mn distance is 3.96 Å and Si–Si 3.96 Å.", "Formation energy: −0.422 eV per atom, from ferromagnetic hcp Co (space group P6_3/mmc), antiferromagnetic γ-Mn (space group I4/mmm, not its usual form) and Si (space group Fd-3m).", "Magnetism: ferromagnetic, with a net moment of 5.00 μB per formula unit (μ₀M = 1.327 T). The moments within atomic spheres, whose radii are about 0.4 of each atom's shortest bond and so grow with it, are Co 1.06, Mn 2.88, Si −0.04 μB.", "This is the lowest state found from nine collinear starts. On the structure relaxed from parallel spins, rougher runs with fewer k-points give the states these energies in meV per Co or Mn atom, by the share of pairs that are opposed: parallel, 0; 1/4 of Co–Mn at 2.43 Å, 1/3 of Co–Co at 2.80 Å and half of Mn–Mn at 3.96 Å (0.8 μB on Co), +108; 1/4 of Co–Mn at 2.43 Å, half of Co–Co at 2.80 Å and half of Mn–Mn at 3.96 Å (0.6 μB on Co), +130. With each relaxed and with the full k-points, the best other state of this shape lies 130 meV per Co or Mn atom higher. One opposed order ends in a cell of another shape, which differs from this one by a strain of up to 14%, and lies 85 meV per Co or Mn atom above this state. That isn't a coupling of the spins, and isn't counted as one. An order that turns over less often, as with two layers up and two down, or unevenly, as with one spin in four, lies closer to parallel spins, at +108 meV per Co or Mn atom in the rougher runs, but isn't counted as the best other state. The list leaves out further states, from +138 up.", "Band gap (rev-vdW-DF2): none, so it is a metal. Its electrons could fill whole bands, but these overlap the next by at least 1.59 eV. The density of states at the Fermi level, averaged over about 0.1 eV, is 0.29 per eV per atom. Its spin polarisation is 100%, in favour of the majority spin. It is a half-metal: the minority spin has a gap of 0.75 eV, with the Fermi level 0.36 eV above the gap's lower edge."]}, "run_times": {"this_calculation": ["VASP, rev-vdW-DF2 single point, 12 runs: from 22 s to 10 min (both of those: 4 atoms, 8×8×8 k-mesh, spin-polarised, light settings) on 16 vCPUs, summing to 30 min.", "VASP, rev-vdW-DF2 single point (16 atoms, 128 k-points, spin-polarised, light settings): 5.1 min on 32 vCPUs (AMD EPYC).", "The learned potential PET-OMat, finite-difference Hessian to precondition DFT's relaxation, 7 runs: from 9 s (4 atoms) to 12 s (8 atoms) on 4 vCPUs (AMD EPYC), summing to 75 s.", "VASP, rev-vdW-DF2 relaxation, 7 runs (spin-polarised): from 84 s (4 atoms, 432 k-points, 3 steps) to 8.8 min (8 atoms, 512 k-points, 4 steps) on 16 vCPUs, summing to 38 min.", "VASP, rev-vdW-DF2 single point with band energies (4 atoms, 14×14×14 k-mesh, bands at 107 k-points, spin-polarised): 96 s on 16 vCPUs (Intel Xeon).", "Together these used 21 vCPU-hours."]}}